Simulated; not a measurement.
{"formula": "SrCa2O3", "space_group": "P-3m1", "property": "Seebeck coefficient against doping and temperature", "of": {"carriers": "electrons"}, "method": {"name": "Boltzmann equation at a constant relaxation time, on r²SCAN's bands with spin–orbit coupling", "program": "The DFT code and BoltzTraP2 26.3.1", "known_error": "In our only tests with gaps over 1 eV in r²SCAN, on three oxides and TiCoSb, whose gaps reach 2.2 eV, it fell short of all 14 measured coefficients, typically by a third. Our checks add no k-points between the lines that a note describes, so a value can occasionally be off by several times what they show, above all where many bands cross near an edge, as in a supercell."}, "notes": ["Each mass is that of one parabolic band with as many electrons and the same conductivity or Seebeck coefficient.", "The values without an axis are for grains of all orientations side by side.", "While one sign of carrier conducts, the coefficient depends on how the relaxation time changes with energy, and not on its length. The second set of values has scattering in proportion to the density of states, which in doped crystals missed measurements by more, nearly always falling short, and sometimes had the wrong sign.", "The highest power factor is sought among the dopings of 10¹⁷ to 10²¹ per cm³ that give the coefficient the carriers' own sign, and leave the Fermi level within 0.5 eV of the gap.", "Doping only moves the Fermi level in the static crystal's bands, which is crude at 10²¹ per cm³. Phonon drag and polarons are left out, and whether the crystal can be so doped or so heated isn't calculated.", "The remaining notes are on the crystal's structure and ground state.", "The gap in r²SCAN is typically 20 to 30% too narrow, by our tests."], "values": {"net_doping_per_cm3": [1e+18, 1e+19, 1e+20, 1e+21], "seebeck_coefficient_microvolt_per_K": {"300 K": [-528, -331, -149, -38], "600 K": [-616, -419, -226, -74], "900 K": [-668, -470, -275, -106]}, "seebeck_coefficient_with_scattering_by_density_of_states_microvolt_per_K": {"300 K": [-485, -289, -115, -21], "600 K": [-572, -374, -185, -45], "900 K": [-622, -424, -230, -69]}, "seebeck_coefficient_by_axis_microvolt_per_K": {"a": {"300 K": [-529, -332, -150, -37], "600 K": [-617, -419, -227, -74], "900 K": [-669, -471, -276, -108]}, "c": {"300 K": [-527, -330, -148, -38], "600 K": [-615, -417, -225, -74], "900 K": [-666, -468, -273, -103]}}, "conductivity_over_relaxation_time_1e18_per_ohm_m_s": {"300 K": [0.05, 0.5, 5.0, 48], "600 K": [0.05, 0.5, 5.0, 47], "900 K": [0.049, 0.49, 4.9, 46]}, "conductivity_over_relaxation_time_by_axis_1e18_per_ohm_m_s": {"a": {"300 K": [0.051, 0.51, 5.2, 49], "600 K": [0.051, 0.51, 5.1, 48], "900 K": [0.05, 0.5, 5.0, 48]}, "c": {"300 K": [0.048, 0.48, 4.8, 44], "600 K": [0.047, 0.47, 4.7, 44], "900 K": [0.046, 0.46, 4.5, 43]}}, "fermi_level_above_the_conduction_band_bottom_eV": {"300 K": [-0.09, -0.03, 0.05, 0.27], "600 K": [-0.24, -0.12, 0.01, 0.26], "900 K": [-0.41, -0.23, -0.04, 0.25]}, "conductivity_mass_in_electron_masses": {"300 K": [0.56, 0.56, 0.56, 0.59], "600 K": [0.57, 0.57, 0.57, 0.6], "900 K": [0.58, 0.58, 0.58, 0.61]}, "seebeck_mass_in_electron_masses": {"300 K": [1.3, 1.3, 1.3, 1.3], "600 K": [1.3, 1.3, 1.3, 1.3], "900 K": [1.3, 1.3, 1.3, 1.3]}, "highest_power_factor_over_relaxation_time_1e10_W_per_m_K2_s": {"300 K": 11, "600 K": 31, "900 K": 54}, "doping_at_that_power_factor_per_cm3": {"300 K": 1e+20, "600 K": 3e+20, "900 K": 6e+20}, "seebeck_coefficient_at_that_power_factor_microvolt_per_K": {"300 K": -134, "600 K": -138, "900 K": -140}, "gap_of_these_bands_eV": 3.94}, "structure": {"cell": {"a": 3.474, "c": 8.536}, "sites": [["Sr", "1a", 0, 0, 0], ["Ca", "2d", "1/3", "2/3", 0.3401], ["O", "1b", 0, 0, 0.5], ["O", "2d", "1/3", "2/3", 0.8198]], "relaxed_in": "r²SCAN", "starting_structure": "a calculated one from the Open Quantum Materials Database"}, "ground_state": {"method": "r²SCAN", "program": "dft", "energy_above_hull_meV_per_atom": 25, "magnetic_order": "none"}, "notes_on_the_results": {"notes": ["The bands have a gap of 3.94 eV, against a gap of 3.95 eV without spin–orbit coupling.", "Within 0.3 eV of their bottom, the conduction bands have minima at M (3 valleys). Valleys with a barrier of under 15 meV between them count as one. Where two bands cross, the interpolation can make the crossing look like a valley.", "The sums count the calculated bands' states within 1.2 eV of the band edges, with BoltzTraP2's limit on the Fermi function's argument (fd._FD_XMAX) set to 60. For the second set, our script finds the mean squared velocity at each energy in bins of 0.005 meV, on up to eight randomly shifted k-meshes.", "BoltzTraP2 interpolated the bands from 432 k-points that symmetry leaves distinct, and misses further points near the edges by about 2 meV. The crystal's lattice planes lie up to 8.5 Å apart, so each k-point near a band edge was put on a line of 20 across the zone, at right angles to those planes. As a check, the sums were repeated with lines of half as many, and with a Fourier series that is smoother from one line to the next, each time with other random shifts. That changes the given tables of Seebeck coefficients and conductivities by 1% or less, with a coefficient's size taken as at least 86 μV/K and at most 500."]}, "run_times": {"this_property": ["r²SCAN+SOC single point with band energies, 2 runs (6 atoms, 144 k-points): 10 s (bands at 60 k-points) and 10 s (bands at 98 k-points) on 16 vCPUs (AMD EPYC).", "r²SCAN+SOC single point with band energies, 2 runs (6 atoms, 144 k-points, bands at 160 k-points): 58 to 68 s each on 4 vCPUs (Intel Xeon).", "BoltzTraP2, band interpolation and Boltzmann transport, 3 runs (6 atoms, 9 bands): from 18 s (222 irreducible k-points) to 27 s (432 irreducible k-points) on 4 vCPUs (AMD EPYC), summing to 69 s.", "BoltzTraP2, band interpolation and search for valleys (6 atoms, 9 bands, 118 irreducible k-points): 2 s on 4 vCPUs (Intel Xeon).", "Together these used 18 vCPU-minutes."]}}